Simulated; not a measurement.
{"property": "adsorption energy", "adsorbate": "SiMe3(NMe2)", "adsorbate_name": "(dimethylamino)trimethylsilane", "adsorbate_formula": "C5H15NSi", "surface": "Mo(110), with half a layer of O in threefold hollows (2×1)", "series": ["Adsorption of trimethylsilyl compounds, Me3SiX, on Mo(110), with half a layer of O in threefold hollows (2×1), changing the group X", "Adsorption of SiMe3(NMe2) on metals with adsorbed O, changing the metal, with its usual cover of O", "Adsorption of SiMe3(NMe2) on the metals, nitrides and oxides that meet in selective deposition, changing the surface"], "definition": "The energy of the slab with one adsorbate, less those of the relaxed clean slab and the free adsorbate, so that a negative one means binding. It has no zero-point, thermal or spin–orbit term.", "method": "Plane-wave PAW DFT, with a dipole correction and Gaussian smearing of 0.2 eV, extrapolated to none. r²SCAN+rVV10 relaxed the slabs at a cutoff of 570 eV with a Γ-centred 3×3 mesh. rev-vdW-DF2 and vdW-DF2 each relaxed the lowest structure and its references again, with no search of its own (so a looser form may be lower in it) and with the slab scaled to its own lattice, at 510 eV (570 for vdW-DF2). The free adsorbate is in a box, at Γ with 0.01 eV of smearing, relaxed from a conformer that the learned potential OrbMol chose. The DFT code's cutoffs are the middle of a smooth edge, and its single points have its search for lower electronic states. The slab's runs have no spin.", "slab": "The slab was cut from the bulk crystal, with 4 atomic layers. The lowest 2 are held at the bulk's places. Its cell has 64 Mo and 8 O, and one adsorbate on one side, which is 0.89 per nm².", "search": "The learned potential PET-MAD with D3 and another learned potential proposed poses from 240 starts and 72 further moves. DFT took a few steps in 10 trials, and went on to relax 4. The search was for the whole molecule, and didn't look for its reactions, whose products may lie much lower. Starts were put in contact, so a barrier may lie between the gas and a structure here.", "known_errors": "This sort of face wasn't checked against measurements. On others r²SCAN+rVV10 mostly bound small adsorbates too strongly, with mean errors of 23% for atoms, radicals and CO on bare metals, 31% for other molecules there and 41% on bare conducting compounds. Against the RPA on its own structures, on Cu, Ru, Mo and TiN, r²SCAN+rVV10 bound molecules more strongly by 0.42 eV on average (44%, in 38 cases), and atoms and radicals by 0.45 eV (12%, in 17). rev-vdW-DF2 did so by 21% and 13%. In 70 random cases, two searches that were at least as thorough as this one differed by over 0.05 eV in five (by up to 1.2 eV, or about 50%), and in a sixth only one of them found a minimum with the molecule whole. So a lower structure is missed in a few per cent or more. In 25 cases, 1.3 to 2 times the area moved the energy by 0.02 eV on average (1%), and 0.19 at most. On ten metallic faces two more held layers moved CO's and O's energies by 0.06 eV on average (2%), and by 0.13 at most.", "notes": ["The pattern of O is borrowed from W(110)."], "adsorption_energy_eV": {"r²SCAN+rVV10": -0.92, "rev-vdW-DF2": -0.73, "vdW-DF2": -0.72}, "agreement": "The 3 functionals agree on the sign. They span 0.20 eV, or 22% of r²SCAN+rVV10's value.", "log10_of_the_desorption_rate_per_s": {"about": "Only an estimate, which takes the binding energy for the barrier. Its prefactor of 1e16 per second is assumed, and could be off by two or three powers of ten. Each 0.1 eV of error in the energy is about another, and r²SCAN+rVV10 mostly binds too strongly, so the true rate is probably higher, and may lie outside the range. A reaction may come first.", "150 °C": {"r²SCAN+rVV10": 5, "range_over_the_functionals": [5, 7]}, "300 °C": {"r²SCAN+rVV10": 8, "range_over_the_functionals": [8, 10]}}, "in_r²SCAN+rVV10": {"geometry": {"about": "A bond here is a distance within 0.4 Å of the sum of two covalent radii, or 0.3 Å with H, and a partial one within about 0.7 Å.", "binding": "Its N is near enough to the surface's Mo for a long or partial bond.", "bonds_to_the_surface": {"adsorbate N (which had bonds to 2 C and 1 Si) to surface Mo (which had 2 O among its neighbours)": {"ang": [2.72], "bond_index_ICOBI": [0.21]}}, "height_of_its_lowest_N_over_the_outermost_O_ang": 1.7, "its_most_changed_bonds_free_and_adsorbed_ang": {"Si–N": [[1.735, 1.828]], "C–N": [[1.449, 1.477], [1.449, 1.476]]}, "angles_free_and_adsorbed_deg": {"at its bonded N": [[111.6, 120.0, 120.1], [107.5, 108.2, 109.7]]}, "largest_move_in_the_slab_but_for_H_ang": {"Mo": 0.18}, "shortest_distance_to_its_periodic_images_ang": 5.79}, "parts_of_the_energy_eV": {"straining_the_slab": 0.19, "straining_the_adsorbate": 0.33, "between_its_periodic_images_without_the_slab": 0.0, "joining_the_two_in_those_shapes": -1.44}, "rVV10's_term_within_the_whole_eV": -0.68, "bader_charges_e": {"net_on_the_adsorbate's_atoms": 0.1, "at_its_closest_bonds_before_and_after": {"adsorbate N (which had bonds to 2 C and 1 Si)": [-1.51, -1.4], "surface Mo (which had 2 O among its neighbours)": [0.62, 0.76]}}, "dipole_of_the_free_adsorbate_debye": 0.21, "work_function_clean_and_covered_eV": [5.17, 4.19], "d_band_centre_of_the_clean_site_from_the_fermi_level_eV": {"Mo": -0.29}, "other_relaxed_structures": [{"binding": "No atom of it is within bonding distance of the surface, and it has no ordinary hydrogen bond.", "energy_from_the_same_zero_eV": -0.9}, {"binding": "No atom of it is within bonding distance of the surface, and it has no ordinary hydrogen bond.", "energy_from_the_same_zero_eV": -0.87}], "structure": {"about": "In Å, from the slab's nearest atom, with z along the outward normal.", "cell_ang": [[10.891, 0.0, 0.0], [-3.63, 10.268, 0.0], [0.0, 0.0, 29.0]], "adsorbate": ["Si -4.82 -0.75 2.82", "C -5.59 0.94 2.97", "H -5.92 1.37 2.02", "H -6.47 0.84 3.61", "H -4.92 1.66 3.45", "C -6.08 -2.06 2.45", "H -6.76 -2.10 3.31", "H -5.64 -3.05 2.32", "H -6.69 -1.84 1.56", "C -4.15 -1.17 4.53", "H -3.84 -2.22 4.62", "H -4.96 -1.01 5.25", "H -3.31 -0.55 4.84", "C -2.66 0.57 1.94", "N -3.37 -0.70 1.70", "C -2.46 -1.81 2.03", "H -3.25 1.41 1.56", "H -1.69 0.56 1.45", "H -2.48 0.75 3.01", "H -2.96 -2.77 1.91", "H -2.08 -1.74 3.06", "H -1.58 -1.79 1.37"], "nearest_atoms_of_the_slab": ["O 0.00 0.00 0.00", "O -6.37 2.58 0.00", "O -5.54 0.03 0.00", "O -4.59 -2.64 0.00", "O -0.90 2.58 0.00", "Mo -3.98 -0.92 -0.94", "Mo -1.42 -0.84 -1.19", "Mo -2.34 1.75 -1.18", "O 0.89 -2.56 0.01", "Mo -6.88 -0.84 -1.20", "O -3.64 -5.13 0.00", "Mo -3.13 -3.51 -1.12", "Mo -4.94 1.63 -1.12", "Mo -0.51 -3.40 -1.19", "Mo -5.98 -3.40 -1.21", "Mo 0.52 1.63 -1.12", "Mo -8.57 -3.51 -1.12", "Mo -7.79 1.75 -1.19"]}}, "as_the_other_functionals_relaxed_it": {"rev-vdW-DF2": {"lattice_longer_by_percent": 0.1, "distance_from_its_N_to_Mo_ang": 2.88}, "vdW-DF2": {"lattice_longer_by_percent": 2.7, "binding": "No atom of it is within bonding distance of the surface, and it has no ordinary hydrogen bond.", "distance_from_its_H_to_Mo_ang": 3.07}}, "orbital_levels_from_the_vacuum_eV": {"about": "An empty level within 1.2 eV of the vacuum is left out.", "r²SCAN+rVV10": {"free_adsorbate": {"highest_filled": -4.97}}}, "runs_below": "They are those on the slab with its adsorbate, and any that ran out of memory. The references' had like inputs, and are left out with their warnings. The first steps were stopped after six on purpose, which the DFT code can call a failure.", "run_times": ["relaxations with a learned potential, and not DFT, 2 runs (94 atoms): 4 to 40 s each on one shared H100.", "anneals by molecular dynamics, and relaxations with a learned potential, and not DFT (94 atoms): 37 s on one shared H100.", "search for poses with the learned potential PET-MAD-S 1.6.0 and D3 (94 atoms): 656 s on 16 vCPUs (Intel Xeon).", "r²SCAN+rVV10 first steps from several poses in the DFT code, 3 runs (94 atoms): 864 to 2,352 s each on 8 vCPUs (AMD EPYC).", "r²SCAN+rVV10 relaxation, 4 runs (94 atoms): 146 to 1,680 s each on 8 vCPUs (AMD EPYC).", "r²SCAN+rVV10 single point, 4 runs (94 atoms): 160 to 309 s each on 16 vCPUs (AMD EPYC).", "run in the DFT code that needed more memory, 2 runs: 101 to 353 s each on 8 vCPUs (AMD EPYC).", "rev-vdW-DF2 relaxation (94 atoms): 547 s on 8 vCPUs (AMD EPYC).", "rev-vdW-DF2 single point (94 atoms): 97 s on 16 vCPUs (AMD EPYC).", "vdW-DF2 relaxation (94 atoms): 583 s on 16 vCPUs (AMD EPYC).", "vdW-DF2 single point (94 atoms): 90 s on 16 vCPUs (AMD EPYC)."]}